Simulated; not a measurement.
{"film": "amorphous Ga₂O₃", "defect": "one added H", "method": "Plane-wave PAW DFT in VASP 6.6.1, with the potentials In_d, Ga_d_GW, Zn, O and H, at 450 eV, in a periodic amorphous cell of about 72 metal atoms, made self-consistent at the one k-point (¼, ¼, ¼). Each run begins with a rough one in PBEsol, which in a charged cell gives a BRMIX warning, as it starts from neutral atoms. Every run is a single point at a structure that r²SCAN relaxed in our DFT code, in a cell that a learned potential had quenched. A defect's structure is a minimum from a search about one site. It needn't be the lowest there, nor its charge the stable one. The cell has one defect for about 100 O, and a uniform background cancels any charge. Its O are matched to the perfect film's by the least movement, which also names any vacant site, and a distance from the defect is from the nearest of that site and its H. r²SCAN and LAK are meta-GGAs, and HSE06 is a screened hybrid. A quadrupole coupling, as NMR sees it, is C_Q = eQV_zz/h, where V_zz is the largest principal value in size of the electric field gradient at the nucleus, with the atoms at rest and no spin. η is that tensor's asymmetry, from 0 to 1, and near 1 the sign of C_Q means little. Q is 2.85783 for ²H, −25.58 for ¹⁷O, 772 for ¹¹⁵In, 107 for ⁷¹Ga and 122 for ⁶⁷Zn, in mb (Pyykkö, Mol. Phys. 116, 1328, 2018), the last good to 8%. The cores are frozen, so their polarisation is left out. The atoms described are any H, any hydroxyl's O, the nearest metal to any H on metal and, where electrons are trapped, the nearby metal or pair of metals whose spheres gain most s electrons in r²SCAN. Beside an H, those must also match the metals that hold the electrons in our DFT code. If that leaves no O or no metal, the most changed one is added, which is that within 4 Å whose 1s level the defect moves most, up or down. In, Ga and Zn count as bonded to O within 2.65, 2.35 and 2.5 Å, and to H within 2.45, 2.2 and 2.25, and H to O within 1.3.", "film's_making": "The film is modelled by 8 cubic, periodic and stoichiometric cells of 180 atoms, with no surface and no hydrogen of their own. A learned potential cooled each from a melt, at 10 K/ps from 1,900 to 700 K, at no pressure. r²SCAN relaxed the cells to zero pressure, though a cube keeps a shear stress of about 1 GPa, and aged them: it put a vacancy (neutral, and +2) or a proton at each O, or a hydride beside each metal atom, relaxed, undid that and relaxed again, and kept any form that was over 0.04 eV lower with no O–O or metal–metal bond. A wider search can still find lower ones. A sputtered or ALD film isn't made so, and its structure may differ.", "known_errors": "Against PySCF's r²SCAN with all electrons in 11 small molecules, the gradients at In, Ga and Zn were on average 10 to 12% too small with the usual potentials, and 2 to 4% with semicore ones, which free the next s and p shells. With either they were about 4% too small at O, and 3% too large at H. In four cells of amorphous InGaZnO₄, semicore potentials raised In's by 10%, Ga's by 9% and Zn's by 4%. No value here is corrected for that. In five defects' cells with the usual potentials, a cutoff of 600 eV or four k-points moved an element's in r²SCAN by under 1% on average. No larger cell was tried, and no second code has repeated a film.", "lab_check": "Against seven measured couplings of Zn, Ga and O in crystalline oxides and hydroxides, r²SCAN's median miss was 20%, which misses our bar of 15%, LAK's 20% and HSE06's 18%. r²SCAN's were 20 to 26% too small at three Ga, 43% at the one Zn, and up to 17% too large at three O. With semicore potentials, which we tried afterwards, its median miss was 18%. We found none at In or H, or in a film.", "series": "Quadrupole couplings: added H atoms in amorphous Ga₂O₃", "cell": {"name": "cell 8, site 83", "atoms_with_no_defect": "Ga72 O108", "side_Å": 12.96, "film's_density_g/cm³": 5.26}, "charge": "−1", "hydrogen_is": "a hydroxyl", "atoms_within_4_Å_of_the_defect_or_described_below,_by_their_numbers_in_this_cell,_xyz_in_Å": "H 180: 0.00 0.00 0.00; O 125: -0.75 0.40 -0.53; O 83: 1.26 -0.69 0.53; Ga 55: 2.02 -0.52 -1.17; Ga 19: -2.10 -0.90 -0.82; O 147: -1.57 -1.63 0.99; Ga 67: -0.23 0.60 -2.49; Ga 4: -0.81 2.21 1.05; Ga 59: 0.18 -2.17 1.41; O 143: 0.70 -1.25 -2.27; O 174: 1.57 1.10 -1.92; O 101: 0.80 1.67 2.01; Ga 10: 1.93 0.20 2.09; O 157: -2.30 1.10 1.69; O 160: 0.87 -1.25 2.88; O 94: -2.24 0.13 -2.46; Ga 40: -2.44 -0.69 2.34; O 111: -1.70 -2.53 -1.75; O 102: -0.87 2.41 -2.45; Ga 12: -0.23 3.47 -1.00; O 81: 1.37 -3.39 0.64; Ga 62: 0.00 -2.89 -2.54; O 100: -3.85 -0.30 -0.29; O 149: 3.31 -1.81 -0.94", "about_this_form": ["Its H is bonded as at charge +1, and metals nearby trap the two further electrons. Except in Ga-rich films with no In, such forms nearly always lie over their site's form at +1 in HSE06, even with the Fermi level at the conduction edge.", "The film doesn't go back once this defect is undone, so its changes include a lasting rearrangement."], "nuclei": [{"nucleus": "²H of atom 180", "is": "a hydroxyl's H", "neighbours_(and_how_many_O_each_metal_has)": "nearest O at 1.000 and 1.53 Å; its O has Ga at 1.90 Å (5 O), Ga at 2.04 Å (6 O)", "C_Q_MHz": {"r²SCAN": 0.18, "LAK": 0.176, "HSE06": 0.181}, "η": {"r²SCAN": 0.03, "LAK": 0.03, "HSE06": 0.03}}, {"nucleus": "¹⁷O of atom 125", "is": "a hydroxyl's O", "neighbours_(and_how_many_O_each_metal_has)": "Ga at 1.90 Å (5 O), Ga at 2.04 Å (6 O); H at 1.000 Å", "from_the_defect_Å": 1.0, "in_the_perfect_film": "Ga at 1.80 Å (4 O), Ga at 1.87 Å (4 O), Ga at 2.13 Å (6 O)", "moved_from_there_Å": 2.55, "in_the_perfect_film_in_r²SCAN": {"C_Q_MHz": 5.17, "η": 0.93}, "C_Q_MHz": {"r²SCAN": -3.9, "LAK": -4.14, "HSE06": -3.94}, "η": {"r²SCAN": 0.32, "LAK": 0.29, "HSE06": 0.34}}, {"nucleus": "⁷¹Ga of atom 4", "is": "a metal with a share of the trapped electrons", "neighbours": "O at 1.95, 1.97 and 1.98 Å; nearest metal Ga at 2.47 Å", "from_the_defect_Å": 2.58, "in_the_perfect_film": "O at 1.80, 1.89, 1.89 and 1.90 Å; nearest metal Ga at 2.88 Å", "moved_from_there_Å": 0.25, "s_electrons_gained_in_r²SCAN": 0.12, "in_the_perfect_film_in_r²SCAN": {"C_Q_MHz": 18.4, "η": 0.94}, "C_Q_MHz": {"r²SCAN": -23.5, "LAK": -25.3, "HSE06": -24.8}, "η": {"r²SCAN": 0.44, "LAK": 0.41, "HSE06": 0.44}}, {"nucleus": "⁷¹Ga of atom 12", "is": "a metal with a share of the trapped electrons", "neighbours": "O at 1.85, 1.90 and 1.93 Å; nearest metal Ga at 2.47 Å", "from_the_defect_Å": 3.62, "in_the_perfect_film": "O at 1.81, 1.86, 1.86 and 1.87 Å; nearest metal Ga at 2.83 Å", "moved_from_there_Å": 0.64, "s_electrons_gained_in_r²SCAN": 0.09, "in_the_perfect_film_in_r²SCAN": {"C_Q_MHz": 15.7, "η": 0.37}, "C_Q_MHz": {"r²SCAN": -21.3, "LAK": -22.4, "HSE06": -22.2}, "η": {"r²SCAN": 0.77, "LAK": 0.71, "HSE06": 0.75}}], "other_atoms_within_4_Å": {"columns": "the atom (and its neighbours), its distance from the defect in Å, C_Q in MHz in the perfect film in r²SCAN, the same here in r²SCAN, LAK and HSE06, and η here in r²SCAN", "rows": ["O 83 (Ga3) 1.53 4.74 3.88 3.68 4.02 0.39", "Ga 55 (4 O) 2.39 20.1 -23.5 -23.7 -24.4 0.48", "Ga 19 (5 O, was 4 O) 2.43 19.3 3.9 3.9 4.0 0.62", "O 147 (Ga3) 2.47 6.38 6.44 6.05 6.57 0.21", "Ga 67 (6 O, was 5 O) 2.58 9.2 10.8 10.9 11.2 0.45", "Ga 59 (5 O) 2.59 9.4 14.7 14.9 15.2 0.77", "O 143 (Ga3) 2.68 4.92 5.07 4.78 5.23 0.70", "O 174 (Ga3) 2.72 5.13 5.37 5.03 5.57 0.06", "O 101 (Ga3) 2.73 5.86 5.66 5.22 5.91 0.59", "Ga 10 (5 O) 2.85 8.1 8.3 8.4 8.7 0.90", "O 157 (Ga3) 3.06 5.85 6.04 5.75 6.17 0.41", "O 160 (Ga3) 3.26 5.07 5.17 4.77 5.39 0.25", "O 94 (Ga4, was Ga3) 3.33 4.98 -2.16 -1.98 -2.28 0.92", "Ga 40 (4 O) 3.45 12.3 8.6 8.7 9.1 0.73", "O 111 (Ga3) 3.52 6.50 6.74 6.33 6.93 0.27", "O 102 (Ga3) 3.55 4.19 4.92 4.59 5.05 0.33", "O 81 (Ga3) 3.71 5.40 5.41 5.03 5.61 0.32", "Ga 62 (4 O) 3.85 -17.8 -19.1 -19.1 -19.9 0.64", "O 100 (Ga3) 3.87 6.07 6.07 5.78 6.22 0.10", "O 149 (Ga3) 3.89 5.14 5.00 4.65 5.23 0.34"]}, "run_times": ["r²SCAN ground state, with core levels and field gradients, in VASP, 2 runs (180 to 181 atoms): 541 to 736 s each on 16 vCPUs (AMD EPYC).", "LAK ground state, with core levels and field gradients, in VASP (181 atoms): 1,197 s on 16 vCPUs (AMD EPYC).", "HSE06 ground state, with core levels and field gradients, in VASP (181 atoms): 2,439 s on 16 vCPUs (Intel Xeon)."]}